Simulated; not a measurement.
{"molecule": "GaCl2(NH2)", "what": "The cross section and rate for the ionisation of amidodichlorogallium by electrons, with its polarisability, in the gas", "formula": "H2Cl2GaN", "ligands": {"NH2": "amido"}, "about": "Each species is calculated as one molecule in vacuum, in its lowest form found. Molecules are chosen to fill series, and some have never been made.", "series": ["The ions of MCl2(NH2), in the gas", "The ions of Ga(NH2)X2, in the gas", "The ions of GaCl2X, in the gas", "The ions of GaClₙ(NH2), in the gas", "The ions of GaCl₃₋ₙ(NH2)ₙ, in the gas"], "method": {"structure": "The lowest form found of the neutral, a singlet, from starts that the learned potential OrbMol-v2 proposed. It was relaxed in ωB97X-D3(BJ), in PySCF.", "cross_section": "The binary-encounter-Bethe (BEB) model of Kim and Rudd (Phys. Rev. A 50, 3954), a formula with no fitted constant, on the binding and kinetic energies of Hartree–Fock orbitals from PySCF 2.15.1. Those are in def2-TZVP. The level with the largest share (99%) of the orbital that ωB97X-D3(BJ)'s ion lacks is moved to ωB97M-V's vertical ionisation energy, as is any that lies above that, and the others keep Hartree–Fock's energies, which are often too deep. The rates depend strongly on those levels, so they're rougher than the peak. It's the total over all the ions that a collision gives, but leaves out excitation followed by autoionisation. Orbitals of like energies are listed together. Atoms beyond Ne have that basis uncontracted, and SBKJC core potentials, after Huo and Kim (Chem. Phys. Lett. 319, 576). Ionisation from those cores is left out.", "on_G₀W₀'s_levels": "The same sum, on ωB97X-D3(BJ)'s orbitals in that basis, with their binding energies from PySCF's G₀W₀ (density-fitted, by analytic continuation), and with no level moved. Each estimates a band of the photoelectron spectrum, without spin–orbit coupling, though beyond about 20 eV a real band often breaks up into satellites. Levels that DFT puts deeper than 40 eV only keep DFT's energies, and are marked so. A level's make-up is Löwdin's, in the free atoms' orbitals.", "dipole_and_polarisability": "ωB97M-V without its VV10 term, in PySCF, with all electrons in x2c-TZVPPall and diffuse functions. The polarisability is the electronic part alone, from the dipole in small static fields."}, "checks_against_measurements": ["On 13 measured peak cross sections of main-group molecules (etchants, CO2 and halides of Si, Ga, Ge and Sn), BEB on Hartree–Fock's levels is off by a mean of 1.54 Å² (20.6%), and it misses the limits that were set beforehand (20% in values, 50% in their differences, and 85% of those with the right sign). Its mean signed error is -9.8%, and its largest is 3.71 Å². Its differences between related molecules are 38% off, and 10 of the 11 that are clearly not zero have the right sign. On those 13, BEB on G₀W₀'s levels is off by 22.7%, and misses the limits too. On 7 more (alcohols, oxides of nitrogen and C2H2), which are too few to judge, the two are off by 12.5% and 20.6%, or 16.1% and 19.5% with a rough value for SiMe4.", "The rates, and the cross sections away from the peak, aren't checked.", "On 240 measured photoelectron bands up to 20 eV, of 50 small closed-shell molecules with no metal (matched in order), G₀W₀ is off by a mean of 0.24 eV (1.6%) and at most 1.0 eV, which passes the limit of 3% that was set beforehand. On 58 measured first bands of closed shells, many with heavy atoms, G₀W₀ is off by a mean of 0.15 eV (1.3%) and at most 0.5 eV, which passes the limit of 3% that was set beforehand. Radicals' aren't checked.", "On 16 measured polarisabilities (of hydrides, halides, three metallocenes and OsO4), ωB97M-V is off by a mean of 0.31 Å³ (3.6%), which passes the limit of 6% that was set beforehand, as do its trends. It had no case like this one, so this counts as unchecked."], "vertical_ionisation_energy_eV": {"ωB97M-V": 10.42, "PBE0-D3(BJ)": 10.22, "r²SCAN-D4": 10.05, "B2GP-PLYP-D3(BJ)": 10.38, "CCSD(T)": 10.46}, "Hartree–Fock_orbitals_[binding_eV,kinetic_eV,electrons]": [[11.5, 40.9, 2, "moved to the ionisation energy"], [12.5, 25.0, 4], [12.7, 29.5, 2], [13.2, 22.5, 2], [13.9, 27.9, 2], [14.7, 32.1, 2], [17.4, 31.9, 2], [18.3, 36.3, 2], [29.2, 33.8, 4], [30.6, 82.0, 2], [33.6, 342.8, 8], [33.9, 312.2, 2], [124.7, 166.7, 6], [180.6, 88.5, 2], [423.4, 601.8, 2]], "BEB_cross_section_Å²": {"12 eV": 0.164, "15 eV": 1.31, "20 eV": 3.9, "30 eV": 7.41, "50 eV": 10.4, "70 eV": 11.0, "100 eV": 10.8, "200 eV": 8.7, "500 eV": 5.28, "1000 eV": 3.28}, "its_peak": {"eV": 76, "Å²": 11.0}, "BEB_rate_coefficient_for_Maxwellian_electrons_m³_per_s": {"kT = 2 eV": {"value": 1.8e-16, "with_the_methods'_highest_and_lowest_ionisation_energies": [1.8e-16, 2e-16]}, "kT = 3 eV": {"value": 1.8e-15, "with_the_methods'_highest_and_lowest_ionisation_energies": [1.8e-15, 1.9e-15]}, "kT = 5 eV": {"value": 1.3e-14, "with_the_methods'_highest_and_lowest_ionisation_energies": [1.3e-14, 1.4e-14]}, "kT = 10 eV": {"value": 7.4e-14, "with_the_methods'_highest_and_lowest_ionisation_energies": [7.3e-14, 7.5e-14]}}, "on_G₀W₀'s_levels": {"G₀W₀_levels_[binding_eV,kinetic_eV,electrons,make-up]": [[10.6, 42.8, 2, "86% N 2p"], [11.9, 26.0, 4, "99% Cl 3p"], [12.1, 32.5, 2, "89% Cl 3p"], [12.5, 22.6, 2, "80% Cl 3p"], [13.2, 29.8, 2, "87% Cl 3p"], [13.9, 34.7, 2, "50% Cl 3p, 30% N 2p"], [16.4, 32.2, 2, "34% N 2p, 28% Cl 3p"], [17.3, 37.8, 2, "65% N 2p, 31% H 1s"], [24.7, 106.0, 2, "64% Cl 3s, 24% Ga 3d"], [25.3, 125.3, 2, "49% Cl 3s, 28% Ga 3d"], [26.4, 202.2, 2, "49% Ga 3d, 20% N 2s"], [27.6, 256.6, 4, "74% Ga 3d, 21% Cl 3s"], [27.7, 353.7, 4, "100% Ga 3d"], [28.1, 182.2, 2, "47% Ga 3d, 34% N 2s"], [106.6, 165.5, 6, "100% Ga 3p", "DFT's"], [157.5, 87.8, 2, "99% Ga 3s", "DFT's"], [392.3, 601.4, 2, "100% N 1s", "DFT's"]], "BEB_cross_section_Å²": {"12 eV": 0.154, "15 eV": 1.7, "20 eV": 4.51, "30 eV": 8.22, "50 eV": 11.2, "70 eV": 11.8, "100 eV": 11.5, "200 eV": 9.36, "500 eV": 5.74, "1000 eV": 3.58}, "its_peak": {"eV": 74, "Å²": 11.8}, "BEB_rate_coefficient_for_Maxwellian_electrons_m³_per_s": {"kT = 2 eV": 2.2e-16, "kT = 3 eV": 2.1e-15, "kT = 5 eV": 1.5e-14, "kT = 10 eV": 8.2e-14}, "agreement": "Its first level, at 10.59 eV, is 2% above ωB97M-V's vertical ionisation energy. Its peak is 7% above that on Hartree–Fock's levels, and its rate at kT = 3 eV is 20% above theirs."}, "in_ωB97M-V": {"dipole_moment_D": 2.5, "mean_polarisability_Å³": 9.5}, "atoms_in_ωB97X-D3(BJ)_Å": "Ga 0.000 0.000 0.000; Cl 0.295 -1.849 -0.996; Cl 1.509 1.484 -0.143; N -1.498 0.310 0.933; H -1.659 1.160 1.445; H -2.221 -0.377 1.056", "run_times": ["ωB97X-D3(BJ) relaxations of a neutral species, with its vibrations, and its single points in four functionals and with spin–orbit coupling, and its ions at that structure, its Hartree–Fock orbitals and its dipole in small fields, in PySCF (6 atoms): 237 s on 4 vCPUs (Intel Xeon).", "ωB97X-D3(BJ) single points of a neutral and its cation, with the neutral's Hartree–Fock orbitals and G0W0 levels, in PySCF (6 atoms): 49 s on 4 vCPUs (AMD EPYC)."]}